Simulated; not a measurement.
{"formula": "AgReO2F4", "space_group": "P-42_1m", "property": "spin–orbit splittings at the band edges", "method": {"name": "r²SCAN with spin–orbit coupling", "program": "dft", "known_error": "In our tests on 11 semiconductors with no atom heavier than tellurium, r²SCAN's split-off energies were typically 5% under the measured ones (in Carrier and Wei, arXiv:cond-mat/0403409), while its gaps are usually too narrow, and its spin splittings have had only one test against measurement (Sakano et al., arXiv:1205.3005)."}, "notes": ["The bands, and so the gap, were made self-consistent with spin–orbit coupling, with no atom moved.", "Coordinates of k are in the reciprocal axes of the conventional cell.", "The remaining notes are on the crystal's structure and ground state.", "r²SCAN+rVV10 puts Cu's and Ag's filled d levels too high, so such a compound's gap is typically 1 to 2 eV too narrow, and can close.", "With spin–orbit coupling a gap in r²SCAN+rVV10 is usually too narrow, so it needn't be nearer the real one than the gap without."], "caution": "Some of these results are doubtful; see the notes after them.", "values": {"r²SCAN_gap_without_the_coupling_eV": 1.98, "r²SCAN_gap_with_the_coupling_eV": 1.81, "valence_top_at": "near k = (0.46, 0, 0.5)", "conduction_bottom_at": "near k = (0.38, 0.38, 0.5)", "valence_spin_splitting_meV": 9, "valence_spin_splitting_coefficient_α_eV_Å": 0.09, "conduction_spin_splitting_meV": 42}, "structure": {"cell": {"a": 4.911, "c": 9.657}, "sites": [["Ag", "2c", 0, 0.5, 0.0771], ["Re", "2c", 0, 0.5, 0.6924], ["O", "4e", 0.1907, 0.6907, 0.5851], ["F", "4e", 0.1767, 0.6767, 0.8604], ["F", "4e", 0.2352, 0.7352, 0.272]], "relaxed_in": "r²SCAN+rVV10", "starting_structure": "a calculated one, made by putting other elements into a structure from the Materials Project or the Crystallography Open Database and relaxing it with the learned potential PET-OMat"}, "ground_state": {"method": "r²SCAN+rVV10", "program": "dft", "energy_above_hull_meV_per_atom": 0, "magnetic_order": "none"}, "notes_on_the_results": {"notes": ["r²SCAN's gap with the coupling, 1.81 eV, is well under HSE06's with spin–orbit coupling, 3.20, which can make the spin splittings many times too large.", "Without the coupling, neither edge is a threefold level that lies clear of the other bands, so no split-off energy is given.", "Spins at the valence edge: the band's two branches lie 9.1 meV apart. The edge lies 0.053 Å⁻¹ from R, where time reversal makes them meet, and 1.5 meV higher than the band there. Near R they part by 2αk, with a linear coefficient α of 0.09 eV Å along [1 0 0] and next to nothing across it. The spins keep mostly to one axis, along [1 0 0]. Their component along it makes up 100% of their squared length, with each direction of k weighted by its splitting squared. The points that are equivalent to it, or nearly, have other axes, and over them all the share is 50%. Rashba's pattern makes up 0% of the spins' squared length, with the same weights.", "Spins at the conduction edge: the band's two branches lie 42 meV apart. The edge is a valley away from the k-points at which time reversal makes them meet, so it has no linear coefficient."]}, "run_times": {"this_property": ["r²SCAN single point, 2 runs (16 atoms): 10 s (75 k-points) and 17 s (192 k-points) on 4 vCPUs.", "r²SCAN single point with band energies, 3 runs (16 atoms, 75 k-points): from 16 s (bands at 17 k-points) to 27 s (bands at 46 k-points) on 4 vCPUs (Intel Xeon), summing to 62 s.", "r²SCAN+SOC single point with band energies (16 atoms, 75 k-points, with a search for the band edges over many further k-points): 33 s on 16 vCPUs (AMD EPYC).", "Together these used 15 vCPU-minutes."]}}